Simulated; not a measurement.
{"series": "Exchange of hydroxide, oxide or water for C₂H₆O₂, to give Mo(VI) with 1 × ethylene glycol, at a net charge of q", "what_changes": "the net charge q, by protons", "about": "These values are gathered from the members' own records, and the series may have further members that aren't given here. A pair of members is compared in the methods that have both. The methods disagree on it if two put it in opposite orders, each by more than any stated margin, and it's otherwise too close to tell if one is within that margin. Signs are counted likewise. A percentage is null where the mean size is within the margin. Agreement between methods doesn't show that they're right.", "quantities": [{"quantity": "log₁₀ K of exchange, with 12 outer waters", "methods_and_checks": ["Single points in def2-TZVPD and SMD water, with any CCSD(T) in a local approximation (DLPNO) and near its basis limit, on B3LYP-D4's structures and vibrations of the lowest forms that a learned potential proposed, at 25 °C. Any CCSD(T) has ωB97M-V's outer waters. All methods share their arrangements, which scatter by about 6 kJ/mol a solute, so small differences between members may be chance. We found too few measured constants of this sort to check it. As a rough guide, this is the check of our binding constants. Against 553 binding constants that were measured, or follow from measured constants, ωB97M-V's values with 12 outer waters were 2.5 powers of ten off on average (50% of their mean size), with a mean error of +1.8.", {"for": ["q = 0"], "about": "The local approximation can err more for a metal's oxo ions than for other species. On seven such reactions it was within 0.04 eV of canonical CCSD(T) for four, and off by 1.0, 2.2 and 2.3 powers of ten for the rest, the last being for HMnO₄'s pKa with no outer waters, which it puts at −2.0 against the canonical −4.3 (about 50% off)."}], "members": [{"member": "q = 0", "note": "[MoO₂(OH)₂(H₂O)] + C₂H₆O₂ ⇌ [MoO₂(C₂H₅O₂)(OH)(H₂O)] + H₂O.", "ωB97M-V": 5.6, "PBE0-D3(BJ)": 4.9, "r²SCAN-D4": 6.1, "CCSD(T)": 7.1}, {"member": "q = −1", "note": "[MoO₃(OH)]⁻ + C₂H₆O₂ ⇌ [MoO₃(C₂H₅O₂)]⁻ + H₂O.", "ωB97M-V": -0.7, "PBE0-D3(BJ)": -1.8, "r²SCAN-D4": -1.3}, {"member": "q = −2", "note": "[MoO₄]²⁻ + C₂H₆O₂ ⇌ [MoO₃(C₂H₄O₂)(H₂O)]²⁻.", "ωB97M-V": -5.3, "PBE0-D3(BJ)": -7.1, "r²SCAN-D4": -4.5}], "agreement": {"margin": 0.5, "all methods": {"on_each_member's_sign": {"agree": 3, "disagree": 0}, "on_each_pair's_order": {"agree": 3, "disagree": 0}}, "PBE0-D3(BJ) against ωB97M-V": {"on_each_member's_sign": {"agree": 3, "disagree": 0}, "on_each_pair's_order": {"agree": 3, "disagree": 0}, "mean_difference": -1.2, "mean_absolute_difference_as_percent_of_the_mean_size": 31.0, "mean_absolute_difference_in_changes_between_members_as_percent_of_their_mean_size": 10.1}, "r²SCAN-D4 against ωB97M-V": {"on_each_member's_sign": {"agree": 3, "disagree": 0}, "on_each_pair's_order": {"agree": 3, "disagree": 0}, "mean_difference": 0.233, "mean_absolute_difference_as_percent_of_the_mean_size": 16.4, "mean_absolute_difference_in_changes_between_members_as_percent_of_their_mean_size": 12.8}}}, {"quantity": "log₁₀ K of exchange, with no outer waters", "methods_and_checks": ["Single points in def2-TZVPD and SMD water, with any CCSD(T) in a local approximation (DLPNO) and near its basis limit, on B3LYP-D4's structures and vibrations of the lowest forms that a learned potential proposed, at 25 °C. Each species' form was chosen by ωB97M-V, allowing for outer waters, and so needn't be its lowest without them, or in another method. We found too few measured constants of this sort to check it. As a rough guide, this is the check of our binding constants. Against 553 binding constants that were measured, or follow from measured constants, ωB97M-V's values with no outer waters were 9.3 powers of ten off on average (185% of their mean size), with a mean error of +9.3.", "The local approximation can err more for a metal's oxo ions than for other species. On seven such reactions it was within 0.04 eV of canonical CCSD(T) for four, and off by 1.0, 2.2 and 2.3 powers of ten for the rest, the last being for HMnO₄'s pKa with no outer waters, which it puts at −2.0 against the canonical −4.3 (about 50% off)."], "members": [{"member": "q = 0", "note": "[MoO₂(OH)₂(H₂O)] + C₂H₆O₂ ⇌ [MoO₂(C₂H₅O₂)(OH)(H₂O)] + H₂O.", "ωB97M-V": 1.5, "PBE0-D3(BJ)": 1.1, "r²SCAN-D4": 2.3, "LC-ωPBE-D3(BJ)": 1.8, "CCSD(T)": 3.0}, {"member": "q = −1", "note": "[MoO₃(OH)]⁻ + C₂H₆O₂ ⇌ [MoO₃(C₂H₅O₂)]⁻ + H₂O.", "ωB97M-V": -1.8, "PBE0-D3(BJ)": -1.4, "r²SCAN-D4": -1.1, "LC-ωPBE-D3(BJ)": -1.6, "CCSD(T)": -1.4}, {"member": "q = −2", "note": "[MoO₄]²⁻ + C₂H₆O₂ ⇌ [MoO₃(C₂H₄O₂)]²⁻ + H₂O.", "ωB97M-V": -7.1, "PBE0-D3(BJ)": -7.3, "r²SCAN-D4": -5.6, "LC-ωPBE-D3(BJ)": -7.2, "CCSD(T)": -5.5}], "agreement": {"margin": 0.5, "all methods": {"on_each_member's_sign": {"agree": 3, "disagree": 0}, "on_each_pair's_order": {"agree": 3, "disagree": 0}}, "PBE0-D3(BJ) against ωB97M-V": {"on_each_member's_sign": {"agree": 3, "disagree": 0}, "on_each_pair's_order": {"agree": 3, "disagree": 0}, "mean_difference": -0.0667, "mean_absolute_difference_as_percent_of_the_mean_size": 9.6, "mean_absolute_difference_in_changes_between_members_as_percent_of_their_mean_size": 9.3}, "r²SCAN-D4 against ωB97M-V": {"on_each_member's_sign": {"agree": 3, "disagree": 0}, "on_each_pair's_order": {"agree": 3, "disagree": 0}, "mean_difference": 1.0, "mean_absolute_difference_as_percent_of_the_mean_size": 28.8, "mean_absolute_difference_in_changes_between_members_as_percent_of_their_mean_size": 9.3}, "LC-ωPBE-D3(BJ) against ωB97M-V": {"on_each_member's_sign": {"agree": 3, "disagree": 0}, "on_each_pair's_order": {"agree": 3, "disagree": 0}, "mean_difference": 0.133, "mean_absolute_difference_as_percent_of_the_mean_size": 5.8, "mean_absolute_difference_in_changes_between_members_as_percent_of_their_mean_size": 4.7}, "CCSD(T) against ωB97M-V": {"on_each_member's_sign": {"agree": 3, "disagree": 0}, "on_each_pair's_order": {"agree": 3, "disagree": 0}, "mean_difference": 1.17, "mean_absolute_difference_as_percent_of_the_mean_size": 33.7, "mean_absolute_difference_in_changes_between_members_as_percent_of_their_mean_size": 14.0}}}, {"quantity": "the product's shortest bond from the centre to that ligand, in Å", "methods_and_checks": ["B3LYP-D4 in C-PCM water, with no outer waters. Each species' form was chosen by ωB97M-V, allowing for outer waters, and so needn't be its lowest without them, or in another method."], "members": [{"member": "q = 0", "note": "In [MoO₂(C₂H₅O₂)(OH)(H₂O)].", "B3LYP-D4": 1.924}, {"member": "q = −1", "note": "In [MoO₃(C₂H₅O₂)]⁻.", "B3LYP-D4": 1.886}, {"member": "q = −2", "note": "In [MoO₃(C₂H₄O₂)]²⁻.", "B3LYP-D4": 2.042}]}]}